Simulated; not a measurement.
{"formula": "Ca2MnSbO6", "space_group": "P2_1/m", "property": "band gap and magnetic moments under pressure", "method": {"name": "r²SCAN+U (U = 1.7 eV on Mn), from cells of slightly less and more volume with the shape and atoms relaxed, at 0 K", "program": "dft", "known_error": "In our tests of r²SCAN on nine mostly stiff crystals without moments, the gap's dE/d ln V was on average 1.0 eV from the measured one and its dE/dP 7 meV per GPa, though a soft crystal's error per GPa can be many times that, and those tests say nothing of a magnet's slopes."}, "notes": ["The slopes leave out spin–orbit coupling, which can change them.", "The remaining notes are on the crystal's structure and ground state.", "A real form can lie above another if it is made at high pressure or temperature. DFT can also misrank two forms, as r²SCAN puts rutile above anatase, and hcp Co above bcc.", "In our tests on oxides, the gap in r²SCAN with a U missed measured ones by 0.5 eV on average, and was about as often too wide as too narrow.", "r²SCAN+U can choose the wrong magnetic order, or give one to a crystal that really has none."], "structure": {"cell": {"a": 5.525, "b": 7.615, "c": 5.613, "beta": 93.96}, "sites": [["Ca", "2e", 0.0205, 0.25, 0.56], ["Ca", "2e", 0.5081, 0.25, 0.0388], ["Mn", "2a", 0, 0, 0], ["Sb", "2d", 0.5, 0, 0.5], ["O", "2e", 0.6018, 0.25, 0.4625], ["O", "2e", 0.9194, 0.25, 0.9653], ["O", "4f", 0.1977, 0.0473, 0.2966], ["O", "4f", 0.32, 0.0497, 0.7787]], "relaxed_in": "r²SCAN+U (U = 1.7 eV on Mn)", "starting_structure": "a calculated one from the Materials Project"}, "values": {"gap_slope_with_pressure_meV_per_GPa": -20.9, "gap_slope_with_log_volume_eV": 3.11, "least_direct_gap_slope_with_log_volume_eV": 3.0, "log_moment_slope_with_log_volume": 0.24, "hydrostatic_bulk_modulus_GPa": 148}, "ground_state": {"method": "r²SCAN+U", "program": "dft", "energy_above_hull_meV_per_atom": 14, "band_gap_eV": 0.98, "band_gap_with_spin_orbit_eV": 0.98, "magnetic_order": "antiferromagnetic"}, "notes_on_the_results": {"notes": ["With 2% less and more volume (steps of 0.02 in ln V), and the shape and atoms relaxed, in the same magnetic order, the pressure changes by +3.14 and −2.79 GPa, which is a bulk modulus of 148 GPa. Each 1% of volume changes a by 0.41%, b by 0.28% and c by 0.34%, and the angles too.", "The r²SCAN+U gap changes by −63 meV when squeezed and by +62 meV when stretched, so dE/d ln V is 3.11 eV and dE/dP is −20.9 meV per GPa.", "The least direct gap changes by −62 meV when squeezed and by +58 meV when stretched, so its dE/d ln V is 3.00 eV and its dE/dP is −20.2 meV per GPa.", "The integral of the spin density's size, which is 0.42 μB per atom, changes by −0.47% when squeezed and by +0.50% when stretched, so d ln m/d ln V is 0.24.", "The remaining notes are on the crystal's structure and ground state.", "Another structure of this formula, one from the Materials Project in space group P-1, lies 13 meV per atom below the crystal."]}, "run_times": {"this_property": ["r²SCAN+U relaxation in a fixed cell, 7 runs (40 atoms, 90 k-points, spin-polarised): from 42 s (2 steps) to 89 s (5 steps) on 16 vCPUs (AMD EPYC), summing to 8.2 min.", "r²SCAN+U single point with band energies, 3 runs (40 atoms, 90 k-points, spin-polarised): from 45 s (bands at 29 k-points) to 50 s (bands at 30 k-points) on 16 vCPUs (AMD EPYC), summing to 2.4 min.", "Together these used 2.8 vCPU-hours."]}}